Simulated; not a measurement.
{"formula": "C8H2Mn2O6", "space_group": "R-3", "property": "infrared spectrum", "method": {"name": "r²SCAN+rVV10, from the harmonic vibrations at Γ and the Born charges, with those charges from Berry phases, and with the electronic permittivity in HSE06", "program": "dft", "known_error": "In our tests of r²SCAN on 200 measured infrared and Raman lines of 41 crystals, half of the frequencies were within 1.6% and nine in ten within 7%, soft ones worst, but no intensity was compared with a measurement; none of those tests was on a magnet."}, "notes": ["In our tests HSE06's electronic permittivity was 5% below the measured one in MnO, and 7 to 25% below PBEsol+U's in four oxides.", "By symmetry, the optical modes are 27Ag + 27Eg, seen in Raman spectra alone; and 26Au + 26Eu, seen in infrared spectra alone.", "Only a few kinds of bond are examined in naming a mode's motion, so it may also stretch others.", "The lines are at their harmonic, transverse frequencies. Stability away from Γ wasn't calculated. Intensities are areas, averaged over directions and for a mole of the formula as it's written. A relative one has the largest as 100, and is null where symmetry forbids the line. Brackets give the direction of the field that is absorbed. Only the main shares of the kinetic energy are given.", "Harmonic stretches of bonds to H lie several per cent above the real ones.", "The remaining notes are on the crystal's structure and ground state.", "Without a U, the gap in r²SCAN+rVV10 of a compound with moments on an open d shell can be several times too narrow.", "r²SCAN+rVV10 can choose the wrong magnetic order, or give one to a crystal that really has none."], "caution": "Some of these results are doubtful; see the notes after them.", "values": {"infrared_active_lines": 52, "strongest_line_cm-1": 1421, "its_intensity_km_per_mol": 2644, "total_intensity_km_per_mol": 11060, "highest_polar_longitudinal_frequency_cm-1": 3193, "lines": [{"frequency_cm-1": 33, "symmetry": "Au (∥ c)", "relative_intensity": 0, "raman_active": false, "kinetic_energy": "C 53%, O 35%", "motion": "shifts C₈H₂O₆ groups"}, {"frequency_cm-1": 46, "symmetry": "Ag", "relative_intensity": null, "raman_active": true, "kinetic_energy": "O 60%, Mn 20%, C 20%", "motion": "turns C₈H₂O₆ groups"}, {"frequency_cm-1": 84, "symmetry": "Au (∥ c)", "relative_intensity": 0, "raman_active": false, "kinetic_energy": "O 84%", "motion": "bends C₈H₂O₆ groups"}, {"frequency_cm-1": 90, "symmetry": "Eu (⊥ c)", "relative_intensity": 0, "raman_active": false, "kinetic_energy": "C 45%, O 43%"}, {"frequency_cm-1": 90, "symmetry": "Ag", "relative_intensity": null, "raman_active": true, "kinetic_energy": "O 71%, Mn 24%", "motion": "bends C₈H₂O₆ groups"}, {"frequency_cm-1": 94, "symmetry": "Eg", "relative_intensity": null, "raman_active": true, "kinetic_energy": "O 62%, C 24%", "motion": "turns C₈H₂O₆ groups"}, {"frequency_cm-1": 112, "symmetry": "Ag", "relative_intensity": null, "raman_active": true, "kinetic_energy": "O 50%, C 27%, Mn 19%", "motion": "turns C₈H₂O₆ groups"}, {"frequency_cm-1": 114, "symmetry": "Ag", "relative_intensity": null, "raman_active": true, "kinetic_energy": "O 55%, Mn 24%, C 20%", "motion": "turns C₈H₂O₆ groups"}, {"frequency_cm-1": 114, "symmetry": "Eu (⊥ c)", "relative_intensity": 0, "raman_active": false, "kinetic_energy": "Mn 38%, C 33%, O 27%"}, {"frequency_cm-1": 116, "symmetry": "Eg", "relative_intensity": null, "raman_active": true, "kinetic_energy": "O 56%, Mn 27%, C 15%"}, {"frequency_cm-1": 127, "symmetry": "Au (∥ c)", "relative_intensity": 0, "raman_active": false, "kinetic_energy": "O 66%, Mn 24%", "motion": "bends C₈H₂O₆ groups"}, {"frequency_cm-1": 128, "symmetry": "Eu (⊥ c)", "relative_intensity": 0, "raman_active": false, "kinetic_energy": "O 54%, C 35%"}, {"frequency_cm-1": 132, "symmetry": "Eg", "relative_intensity": null, "raman_active": true, "kinetic_energy": "O 53%, Mn 27%, C 19%"}, {"frequency_cm-1": 143, "symmetry": "Eg", "relative_intensity": null, "raman_active": true, "kinetic_energy": "Mn 60%, O 30%"}, {"frequency_cm-1": 153, "symmetry": "Au (∥ c)", "relative_intensity": 0, "raman_active": false, "kinetic_energy": "Mn 71%, C 22%"}, {"frequency_cm-1": 153, "symmetry": "Eu (⊥ c)", "relative_intensity": 0, "raman_active": false, "kinetic_energy": "O 44%, Mn 41%, C 15%"}, {"frequency_cm-1": 155, "symmetry": "Ag", "relative_intensity": null, "raman_active": true, "kinetic_energy": "Mn 76%, O 18%"}, {"frequency_cm-1": 172, "symmetry": "Eu (⊥ c)", "relative_intensity": 0, "raman_active": false, "kinetic_energy": "O 58%, C 23%, Mn 18%", "motion": "bends C₈H₂O₆ groups"}, {"frequency_cm-1": 173, "symmetry": "Au (∥ c)", "relative_intensity": 0, "raman_active": false, "kinetic_energy": "C 39%, Mn 33%, O 27%", "motion": "bends C₈H₂O₆ groups"}, {"frequency_cm-1": 179, "symmetry": "Eg", "relative_intensity": null, "raman_active": true, "kinetic_energy": "O 38%, Mn 30%, C 29%"}, {"frequency_cm-1": 198, "symmetry": "Ag", "relative_intensity": null, "raman_active": true, "kinetic_energy": "C 44%, Mn 38%", "motion": "bends C₈H₂O₆ groups"}, {"frequency_cm-1": 208, "symmetry": "Ag", "relative_intensity": null, "raman_active": true, "kinetic_energy": "Mn 58%, O 28%"}, {"frequency_cm-1": 212, "symmetry": "Au (∥ c)", "relative_intensity": 4, "raman_active": false, "kinetic_energy": "Mn 61%, O 35%"}, {"frequency_cm-1": 213, "symmetry": "Eu (⊥ c)", "relative_intensity": 0, "raman_active": false, "kinetic_energy": "Mn 57%, O 32%"}, {"frequency_cm-1": 222, "symmetry": "Eg", "relative_intensity": null, "raman_active": true, "kinetic_energy": "Mn 39%, O 30%, C 29%"}, {"frequency_cm-1": 236, "symmetry": "Eg", "relative_intensity": null, "raman_active": true, "kinetic_energy": "O 42%, Mn 32%, C 24%"}, {"frequency_cm-1": 257, "symmetry": "Au (∥ c)", "relative_intensity": 0, "raman_active": false, "kinetic_energy": "O 70%, C 26%", "motion": "bends C₈H₂O₆ groups"}, {"frequency_cm-1": 265, "symmetry": "Eu (⊥ c)", "relative_intensity": 0, "raman_active": false, "kinetic_energy": "O 79%, C 18%", "motion": "bends C₈H₂O₆ groups"}, {"frequency_cm-1": 265, "symmetry": "Eg", "relative_intensity": null, "raman_active": true, "kinetic_energy": "Mn 42%, O 38%, C 21%"}, {"frequency_cm-1": 271, "symmetry": "Ag", "relative_intensity": null, "raman_active": true, "kinetic_energy": "O 60%, C 23%, Mn 17%", "motion": "bends C₈H₂O₆ groups"}, {"frequency_cm-1": 279, "symmetry": "Au (∥ c)", "relative_intensity": 2, "raman_active": false, "kinetic_energy": "C 45%, O 34%, Mn 19%"}, {"frequency_cm-1": 290, "symmetry": "Eu (⊥ c)", "relative_intensity": 19, "raman_active": false, "kinetic_energy": "Mn 51%, O 26%, C 23%", "motion": "stretches Mn–O"}, {"frequency_cm-1": 310, "symmetry": "Au (∥ c)", "relative_intensity": 7, "raman_active": false, "kinetic_energy": "O 52%, C 25%, Mn 23%", "motion": "bends C₈H₂O₆ groups"}, {"frequency_cm-1": 346, "symmetry": "Eu (⊥ c)", "relative_intensity": 4, "raman_active": false, "kinetic_energy": "O 47%, Mn 30%, C 22%", "motion": "bends C₈H₂O₆ groups"}, {"frequency_cm-1": 357, "symmetry": "Ag", "relative_intensity": null, "raman_active": true, "kinetic_energy": "O 50%, C 41%", "motion": "bends C₈H₂O₆ groups"}, {"frequency_cm-1": 359, "symmetry": "Eg", "relative_intensity": null, "raman_active": true, "kinetic_energy": "O 56%, C 34%", "motion": "bends C₈H₂O₆ groups"}, {"frequency_cm-1": 422, "symmetry": "Ag", "relative_intensity": null, "raman_active": true, "kinetic_energy": "O 61%, C 32%", "motion": "bends C₈H₂O₆ groups"}, {"frequency_cm-1": 427, "symmetry": "Eg", "relative_intensity": null, "raman_active": true, "kinetic_energy": "O 50%, C 41%", "motion": "bends C₈H₂O₆ groups"}, {"frequency_cm-1": 430, "symmetry": "Ag", "relative_intensity": null, "raman_active": true, "kinetic_energy": "C 50%, O 46%", "motion": "bends C₈H₂O₆ groups"}, {"frequency_cm-1": 442, "symmetry": "Eg", "relative_intensity": null, "raman_active": true, "kinetic_energy": "O 58%, C 35%", "motion": "bends C₈H₂O₆ groups"}, {"frequency_cm-1": 452, "symmetry": "Au (∥ c)", "relative_intensity": 0, "raman_active": false, "kinetic_energy": "C 63%, H 18%, O 17%", "motion": "bends C₈H₂O₆ groups"}, {"frequency_cm-1": 454, "symmetry": "Eu (⊥ c)", "relative_intensity": 0, "raman_active": false, "kinetic_energy": "C 67%, H 20%", "motion": "bends C₈H₂O₆ groups"}, {"frequency_cm-1": 469, "symmetry": "Au (∥ c)", "relative_intensity": 0, "raman_active": false, "kinetic_energy": "O 71%, C 22%", "motion": "bends C₈H₂O₆ groups"}, {"frequency_cm-1": 473, "symmetry": "Eu (⊥ c)", "relative_intensity": 2, "raman_active": false, "kinetic_energy": "O 76%, C 20%", "motion": "bends C₈H₂O₆ groups"}, {"frequency_cm-1": 493, "symmetry": "Ag", "relative_intensity": null, "raman_active": true, "kinetic_energy": "O 77%, C 17%", "motion": "bends C₈H₂O₆ groups"}, {"frequency_cm-1": 500, "symmetry": "Eg", "relative_intensity": null, "raman_active": true, "kinetic_energy": "O 78%, C 19%", "motion": "bends C₈H₂O₆ groups"}, {"frequency_cm-1": 535, "symmetry": "Au (∥ c)", "relative_intensity": 0, "raman_active": false, "kinetic_energy": "O 80%, C 18%", "motion": "bends C₈H₂O₆ groups"}, {"frequency_cm-1": 547, "symmetry": "Eu (⊥ c)", "relative_intensity": 0, "raman_active": false, "kinetic_energy": "O 78%, C 20%", "motion": "bends C₈H₂O₆ groups"}, {"frequency_cm-1": 573, "symmetry": "Ag", "relative_intensity": null, "raman_active": true, "kinetic_energy": "O 57%, C 42%", "motion": "bends C₈H₂O₆ groups"}, {"frequency_cm-1": 582, "symmetry": "Eg", "relative_intensity": null, "raman_active": true, "kinetic_energy": "O 52%, C 43%", "motion": "bends C₈H₂O₆ groups"}, {"frequency_cm-1": 585, "symmetry": "Eu (⊥ c)", "relative_intensity": 2, "raman_active": false, "kinetic_energy": "O 59%, C 38%", "motion": "bends C₈H₂O₆ groups"}, {"frequency_cm-1": 586, "symmetry": "Au (∥ c)", "relative_intensity": 7, "raman_active": false, "kinetic_energy": "O 58%, C 38%", "motion": "bends C₈H₂O₆ groups"}, {"frequency_cm-1": 622, "symmetry": "Au (∥ c)", "relative_intensity": 0, "raman_active": false, "kinetic_energy": "C 77%", "motion": "bends C₈H₂O₆ groups"}, {"frequency_cm-1": 624, "symmetry": "Eu (⊥ c)", "relative_intensity": 0, "raman_active": false, "kinetic_energy": "C 77%", "motion": "bends C₈H₂O₆ groups"}, {"frequency_cm-1": 667, "symmetry": "Ag", "relative_intensity": null, "raman_active": true, "kinetic_energy": "C 63%, O 29%", "motion": "bends C₈H₂O₆ groups"}, {"frequency_cm-1": 668, "symmetry": "Eg", "relative_intensity": null, "raman_active": true, "kinetic_energy": "C 62%, O 30%", "motion": "bends C₈H₂O₆ groups"}, {"frequency_cm-1": 710, "symmetry": "Ag", "relative_intensity": null, "raman_active": true, "kinetic_energy": "C 80%", "motion": "bends C₈H₂O₆ groups"}, {"frequency_cm-1": 711, "symmetry": "Eg", "relative_intensity": null, "raman_active": true, "kinetic_energy": "C 80%, H 15%", "motion": "bends C₈H₂O₆ groups"}, {"frequency_cm-1": 732, "symmetry": "Eg", "relative_intensity": null, "raman_active": true, "kinetic_energy": "C 62%, O 30%", "motion": "bends C₈H₂O₆ groups"}, {"frequency_cm-1": 732, "symmetry": "Ag", "relative_intensity": null, "raman_active": true, "kinetic_energy": "C 61%, O 32%", "motion": "bends C₈H₂O₆ groups"}, {"frequency_cm-1": 801, "symmetry": "Ag", "relative_intensity": null, "raman_active": true, "kinetic_energy": "C 78%", "motion": "bends C₈H₂O₆ groups"}, {"frequency_cm-1": 801, "symmetry": "Eg", "relative_intensity": null, "raman_active": true, "kinetic_energy": "C 77%", "motion": "bends C₈H₂O₆ groups"}, {"frequency_cm-1": 810, "symmetry": "Au (∥ c)", "relative_intensity": 0, "raman_active": false, "kinetic_energy": "C 82%, O 16%", "motion": "bends C₈H₂O₆ groups"}, {"frequency_cm-1": 811, "symmetry": "Eu (⊥ c)", "relative_intensity": 6, "raman_active": false, "kinetic_energy": "C 74%, O 24%", "motion": "bends C₈H₂O₆ groups"}, {"frequency_cm-1": 813, "symmetry": "Ag", "relative_intensity": null, "raman_active": true, "kinetic_energy": "O 56%, C 42%", "motion": "stretches C–C symmetrically"}, {"frequency_cm-1": 815, "symmetry": "Eg", "relative_intensity": null, "raman_active": true, "kinetic_energy": "O 56%, C 42%", "motion": "stretches C–C symmetrically"}, {"frequency_cm-1": 818, "symmetry": "Eu (⊥ c)", "relative_intensity": 13, "raman_active": false, "kinetic_energy": "C 53%, O 45%", "motion": "bends C₈H₂O₆ groups"}, {"frequency_cm-1": 821, "symmetry": "Au (∥ c)", "relative_intensity": 0, "raman_active": false, "kinetic_energy": "O 56%, C 43%", "motion": "bends C₈H₂O₆ groups"}, {"frequency_cm-1": 892, "symmetry": "Eu (⊥ c)", "relative_intensity": 10, "raman_active": false, "kinetic_energy": "O 49%, C 37%", "motion": "stretches C–C"}, {"frequency_cm-1": 899, "symmetry": "Au (∥ c)", "relative_intensity": 6, "raman_active": false, "kinetic_energy": "O 46%, C 40%", "motion": "stretches C–C"}, {"frequency_cm-1": 915, "symmetry": "Eg", "relative_intensity": null, "raman_active": true, "kinetic_energy": "H 58%, C 41%", "motion": "bends C₈H₂O₆ groups"}, {"frequency_cm-1": 915, "symmetry": "Ag", "relative_intensity": null, "raman_active": true, "kinetic_energy": "H 58%, C 41%", "motion": "bends C₈H₂O₆ groups"}, {"frequency_cm-1": 924, "symmetry": "Au (∥ c)", "relative_intensity": 1, "raman_active": false, "kinetic_energy": "H 64%, C 35%", "motion": "bends C₈H₂O₆ groups"}, {"frequency_cm-1": 925, "symmetry": "Eu (⊥ c)", "relative_intensity": 0, "raman_active": false, "kinetic_energy": "H 64%, C 35%", "motion": "bends C₈H₂O₆ groups"}, {"frequency_cm-1": 1080, "symmetry": "Ag", "relative_intensity": null, "raman_active": true, "kinetic_energy": "C 57%, O 42%", "motion": "stretches C–C"}, {"frequency_cm-1": 1086, "symmetry": "Eg", "relative_intensity": null, "raman_active": true, "kinetic_energy": "C 57%, O 42%", "motion": "stretches C–C"}, {"frequency_cm-1": 1141, "symmetry": "Eu (⊥ c)", "relative_intensity": 1, "raman_active": false, "kinetic_energy": "H 44%, C 43%"}, {"frequency_cm-1": 1142, "symmetry": "Au (∥ c)", "relative_intensity": 3, "raman_active": false, "kinetic_energy": "C 44%, H 43%"}, {"frequency_cm-1": 1209, "symmetry": "Au (∥ c)", "relative_intensity": 31, "raman_active": false, "kinetic_energy": "C 67%, O 21%", "motion": "stretches C–O"}, {"frequency_cm-1": 1214, "symmetry": "Eu (⊥ c)", "relative_intensity": 11, "raman_active": false, "kinetic_energy": "C 69%, O 19%"}, {"frequency_cm-1": 1251, "symmetry": "Ag", "relative_intensity": null, "raman_active": true, "kinetic_energy": "H 78%, C 21%", "motion": "bends C₈H₂O₆ groups"}, {"frequency_cm-1": 1251, "symmetry": "Eg", "relative_intensity": null, "raman_active": true, "kinetic_energy": "H 78%, C 21%", "motion": "bends C₈H₂O₆ groups"}, {"frequency_cm-1": 1291, "symmetry": "Eu (⊥ c)", "relative_intensity": 13, "raman_active": false, "kinetic_energy": "C 84%, O 15%", "motion": "stretches C–C antisymmetrically"}, {"frequency_cm-1": 1293, "symmetry": "Au (∥ c)", "relative_intensity": 15, "raman_active": false, "kinetic_energy": "C 87%", "motion": "stretches C–C antisymmetrically"}, {"frequency_cm-1": 1293, "symmetry": "Ag", "relative_intensity": null, "raman_active": true, "kinetic_energy": "C 80%, O 19%", "motion": "stretches C–O"}, {"frequency_cm-1": 1298, "symmetry": "Eg", "relative_intensity": null, "raman_active": true, "kinetic_energy": "C 78%, O 21%", "motion": "stretches C–O"}, {"frequency_cm-1": 1373, "symmetry": "Eu (⊥ c)", "relative_intensity": 24, "raman_active": false, "kinetic_energy": "C 84%, O 15%", "motion": "stretches C–C antisymmetrically"}, {"frequency_cm-1": 1375, "symmetry": "Au (∥ c)", "relative_intensity": 0, "raman_active": false, "kinetic_energy": "C 86%", "motion": "stretches C–C antisymmetrically"}, {"frequency_cm-1": 1411, "symmetry": "Eg", "relative_intensity": null, "raman_active": true, "kinetic_energy": "C 70%, O 30%", "motion": "stretches C–O"}, {"frequency_cm-1": 1416, "symmetry": "Ag", "relative_intensity": null, "raman_active": true, "kinetic_energy": "C 69%, O 31%", "motion": "stretches C–O symmetrically"}, {"frequency_cm-1": 1421, "symmetry": "Eu (⊥ c)", "relative_intensity": 100, "raman_active": false, "kinetic_energy": "C 90%"}, {"frequency_cm-1": 1453, "symmetry": "Au (∥ c)", "relative_intensity": 32, "raman_active": false, "kinetic_energy": "C 84%", "motion": "stretches C–C antisymmetrically"}, {"frequency_cm-1": 1473, "symmetry": "Eu (⊥ c)", "relative_intensity": 15, "raman_active": false, "kinetic_energy": "C 71%, H 27%", "motion": "stretches C–C"}, {"frequency_cm-1": 1487, "symmetry": "Au (∥ c)", "relative_intensity": 0, "raman_active": false, "kinetic_energy": "C 68%, H 20%"}, {"frequency_cm-1": 1504, "symmetry": "Ag", "relative_intensity": null, "raman_active": true, "kinetic_energy": "C 81%, O 19%"}, {"frequency_cm-1": 1509, "symmetry": "Eg", "relative_intensity": null, "raman_active": true, "kinetic_energy": "C 84%", "motion": "stretches C–C"}, {"frequency_cm-1": 1537, "symmetry": "Au (∥ c)", "relative_intensity": 66, "raman_active": false, "kinetic_energy": "C 77%, O 23%", "motion": "stretches C–O antisymmetrically"}, {"frequency_cm-1": 1541, "symmetry": "Eu (⊥ c)", "relative_intensity": 16, "raman_active": false, "kinetic_energy": "C 74%, O 26%", "motion": "stretches C–O antisymmetrically"}, {"frequency_cm-1": 1550, "symmetry": "Ag", "relative_intensity": null, "raman_active": true, "kinetic_energy": "C 88%"}, {"frequency_cm-1": 1558, "symmetry": "Eg", "relative_intensity": null, "raman_active": true, "kinetic_energy": "C 85%", "motion": "stretches C–O antisymmetrically"}, {"frequency_cm-1": 1638, "symmetry": "Eg", "relative_intensity": null, "raman_active": true, "kinetic_energy": "C 93%", "motion": "stretches C–C antisymmetrically"}, {"frequency_cm-1": 1639, "symmetry": "Ag", "relative_intensity": null, "raman_active": true, "kinetic_energy": "C 93%", "motion": "stretches C–C antisymmetrically"}, {"frequency_cm-1": 3193, "symmetry": "Eu (⊥ c)", "relative_intensity": 0, "raman_active": false, "kinetic_energy": "H 92%", "motion": "stretches C–H"}, {"frequency_cm-1": 3193, "symmetry": "Au (∥ c)", "relative_intensity": 0, "raman_active": false, "kinetic_energy": "H 92%", "motion": "stretches C–H"}, {"frequency_cm-1": 3194, "symmetry": "Ag", "relative_intensity": null, "raman_active": true, "kinetic_energy": "H 92%", "motion": "stretches C–H"}, {"frequency_cm-1": 3194, "symmetry": "Eg", "relative_intensity": null, "raman_active": true, "kinetic_energy": "H 92%", "motion": "stretches C–H"}]}, "structure": {"cell": {"a": 26.201, "c": 7.004}, "sites": [["Mn", "18f", 0.0276, 0.3822, 0.3642], ["H", "18f", 0.0287, 0.5254, 0.6638], ["C", "18f", 0.0067, 0.4605, 0.8815], ["C", "18f", 0.0099, 0.5548, 0.9243], ["C", "18f", 0.016, 0.4222, 0.748], ["C", "18f", 0.016, 0.5144, 0.8118], ["O", "18f", 0.0082, 0.3728, 0.8105], ["O", "18f", 0.0203, 0.6057, 0.8445], ["O", "18f", 0.0312, 0.4383, 0.5779]], "relaxed_in": "r²SCAN+rVV10", "starting_structure": "a measured one from the Crystallography Open Database"}, "ground_state": {"method": "r²SCAN+rVV10", "program": "dft", "energy_above_hull_meV_per_atom": 270, "magnetic_order": "antiferromagnetic"}, "notes_on_the_results": {"notes": ["The Born charges, as means over directions and each element's atoms, are 2.39 for Mn, 0.11 for H, 0.62 for C and −1.66 for O. A line's dipole needn't follow from the mean Born charges, since their principal values run from 1.57 to 2.97 for Mn, from −1.35 to 3.64 for C and from −3.85 to −0.36 for O.", "The lowest vibration at Γ, at 33 cm⁻¹, is too near zero to tell whether the crystal would distort."]}, "run_times": {"this_property": ["r²SCAN+rVV10 finite-difference Γ-point phonons with their ground state (108 atoms, 5 k-points, spin-polarised): 88 min on 16 vCPUs (Intel Xeon).", "r²SCAN+rVV10 single point with Berry-phase polarisation, 55 runs (108 atoms, 2×2×2 k-mesh, spin-polarised): 37 s to 4.6 min each on 16 vCPUs, summing to 2.2 h.", "HSE06 single point (108 atoms, 2 k-points, spin-polarised): 89 s on 16 vCPUs (AMD EPYC).", "HSE06 DFPT permittivity and Born charges with their ground state (108 atoms, 2 k-points, further k-points of its own for the field's response, spin-polarised): 66 min on 32 vCPUs (Intel Xeon).", "Together these used 94 vCPU-hours."]}}